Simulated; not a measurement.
{"formula": "SrMnAsF", "space_group": "P4/nmm", "property": "surface energy and band edges", "of": {"face": "(0 0 1)", "terminations": ["Sr, with 2 F at 1.38 Å beneath it as cut", "As, with 2 Mn at 1.50 Å beneath it as cut"]}, "method": {"name": "r²SCAN on a slab", "program": "dft"}, "notes": ["The cut breaks 23.5 Sr–As (3.36 Å) bonds per nm², for the two new faces together.", "The slab's two sides differ, so its energy and stress are their means, and any pair of numbers is in the order of the terminations.", "The slab is bare and stoichiometric. A learned potential (PET-OMat) chose its cut.", "The remaining notes are on the crystal's structure and ground state.", "r²SCAN can choose the wrong magnetic order, or give one to a crystal that really has none."], "caution": "Some of these results are doubtful; see the notes after them.", "structure": {"origin_choice": 2, "cell": {"a": 4.129, "c": 9.104}, "sites": [["Sr", "2c", 0.25, 0.25, 0.3485], ["Mn", "2a", 0.75, 0.25, 0], ["As", "2c", 0.25, 0.25, 0.835], ["F", "2b", 0.75, 0.25, 0.5]], "relaxed_in": "r²SCAN", "starting_structure": "a calculated one from the Open Quantum Materials Database", "slab": {"atoms": 24, "thickness_A": 27.3, "surface_cell": {"a": 4.13, "b": 4.13, "gamma": 90.0}}}, "values": {"mean_surface_energy_J_per_m2": null, "ionisation_energy_eV": null, "electron_affinity_eV": null}, "ground_state": {"method": "r²SCAN", "program": "dft", "energy_above_hull_meV_per_atom": 0, "magnetic_order": "antiferromagnetic"}, "notes_on_the_results": {"notes": ["Those differ slightly, which adds to the error of any difference between the runs, and can by itself fail a check.", "As cut, the slab has an electric field inside, from a polar cut or from charge that passes between its sides, and it wasn't relaxed. Another termination of this face needn't have one. Such a field tilts a slab's levels, and makes its energy depend on its thickness. So its figures are unreliable, and none is given as a value.", "The remaining notes are on the crystal's structure and ground state.", "Without a U, the gap in r²SCAN of a compound with moments on an open d shell can be several times too narrow."], "on_the_method": {"known_error": "None applies, since it gives no value."}}, "run_times": {"this_property": ["The learned potential PET-OMat, first guess at the structure, which DFT may not use (8 atoms): 10 s on 4 vCPUs (AMD EPYC).", "The learned potential PET-OMat, screening and relaxations of candidate slabs, 4 runs (at most 96 atoms): from 35 s (1 face) to 1.7 min (13 faces) on 16 vCPUs (AMD EPYC), summing to 3.8 min.", "r²SCAN relaxation in a fixed cell, 6 runs (spin-polarised, cell with vacuum): from 38 s (24 atoms, 8 k-points, 6 steps) to 3.8 min (72 atoms, 6 k-points, 5 steps) on 16 vCPUs, summing to 8.5 min.", "r²SCAN single point, 12 runs (spin-polarised): from 16 s (8 atoms, 1,568 k-points) to 6.3 min (24 atoms, 196 k-points, cell with vacuum) on 16 vCPUs, summing to 16 min.", "r²SCAN single point, 7 runs (spin-polarised): from 15 s (8 atoms, 75 k-points) to 81 s (24 atoms, 6 k-points, cell with vacuum) on 4 vCPUs (Intel Xeon), summing to 4.0 min.", "r²SCAN single point with band energies, 3 runs (spin-polarised, cell with vacuum): from 83 s (40 atoms, 15 k-points, bands at 21 k-points) to 7.0 min (72 atoms, 8 k-points, bands at 18 k-points) on 16 vCPUs, summing to 13 min.", "r²SCAN single point with band energies (8 atoms, 75 k-points, bands at 1 k-point, spin-polarised): 13 s on 4 vCPUs (Intel Xeon).", "HSE06 single point with band energies (8 atoms, 75 k-points, bands at 1 k-point, spin-polarised): 13 s on 16 vCPUs (AMD EPYC).", "HSE06 single point, 3 runs (spin-polarised, cell with vacuum): from 1.9 min (24 atoms, 6 k-points) to 4.3 min (48 atoms, 3 k-points) on 16 vCPUs, summing to 8.7 min.", "r²SCAN single point, 2 runs (48 atoms, spin-polarised, cell with vacuum): 4.2 min (16 k-points) and 19 min (100 k-points) on 16 vCPUs.", "Together these used 20 vCPU-hours.", "These runs were for 5 cuts of its faces together."]}}